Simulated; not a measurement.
{"formula": "BiNb2O6", "space_group": "C2/m", "property": "Bader charges", "method": {"name": "r²SCAN, with Bader's analysis of the density", "program": "our DFT code", "known_error": "In our tests on over 100 crystals, our DFT code's and VASP's mean charges of an element differed by 0.01 e in the median, and by about 0.3 e at most, in perchlorates, where our DFT code's match a calculation with all the electrons."}, "notes": ["Sites are numbered by element in the order of the structure's list, and are given only where an element's atoms differ by 0.05 e or more.", "A Bader charge is not an oxidation state: in a salt it's usually smaller, and in an alloy it also counts how the atoms share the space.", "Our own script averages the atoms' charges, and gives any maximum of the density on a bond between two like atoms of a non-metal or metalloid to those atoms.", "Electrons between the atoms, as in an electride, count as an atom's unless the density has a maximum there.", "The values leave out spin–orbit coupling.", "The remaining notes are on the crystal's structure and ground state.", "Without a U, r²SCAN can turn an insulating oxide or halide with moments into a metal.", "r²SCAN can give a metal moments that are too large, or that the real one lacks, and can choose the wrong order."], "caution": "The crystal's structure or ground state is in some doubt; see the notes after the results.", "structure": {"cell": {"a": 10.084, "b": 3.889, "c": 7.254, "beta": 115.85}, "sites": [["Bi", "2a", 0, 0, 0], ["Nb", "4i", 0.179, 0, 0.6185], ["O", "4i", 0.0197, 0, 0.6867], ["O", "4i", 0.2888, 0, 0.4186], ["O", "4i", 0.3439, 0, 0.8797]], "relaxed_in": "r²SCAN", "starting_structure": "a calculated one from the Alexandria database"}, "values": {"mean_charges_e": {"Bi": 2.02, "Nb": 2.68, "O": -1.23}, "charges_of_unlike_sites_e": {"O1": -1.22, "O2": -1.27, "O3": -1.2}, "mean_basin_volumes_Å3": {"Bi": 18.5, "Nb": 10.0, "O": 14.9}}, "ground_state": {"method": "r²SCAN", "program": "our DFT code", "energy_above_hull_meV_per_atom": 115, "magnetic_order": "antiferromagnetic"}, "notes_on_the_results": {"notes": ["The remaining notes are on the crystal's structure and ground state.", "Spin–orbit coupling takes the ground state's density of states at the Fermi level from 0.13 to 0.23 per eV per atom.", "The moments vanish in a run with spin–orbit coupling, so the magnetic order that is given may exist only without it."]}, "run_times": {"this_property": ["Our DFT code, r²SCAN single point with Bader charges (18 atoms, 378 k-points, spin-polarised): 46 s on 16 vCPUs (AMD EPYC)."]}}